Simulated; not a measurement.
{"title": "First ligand exchange, on Si(100)-(2×1), with one NH₂ and one H on each dimer, and every NH₂ on the same side of the row: SiH₂(NEt₂)₂ binds at N–H and loses NEt₂ as HNEt₂", "sort": "first ligand exchange", "process": "Steps of this sort occur in a precursor's half-cycle of atomic layer deposition. These molecules and this surface are one of many combinations that were calculated for comparison, and need not be a working process.", "equation": "N–H* + SiH₂(NEt₂)₂ → N–SiH₂(NEt₂)* + HNEt₂", "notation": "A star marks what is bound to the surface. NEt₂ is diethylamido.", "surface": "Si(100)-(2×1), with one NH₂ and one H on each dimer, and every NH₂ on the same side of the row", "molecules": ["SiH₂(NEt₂)₂, bis(diethylamino)silane (BDEAS)", "HNEt₂, diethylamine"], "series": [{"series": "on several surfaces: SiH₂(NEt₂)₂ binds at X–H and loses NEt₂ as HNEt₂", "what_changes": "the surface", "here": "Si(100)-(2×1), with one NH₂ and one H on each dimer, and every NH₂ on the same side of the row"}, {"series": "on Si(100)-(2×1), with one NH₂ and one H on each dimer, and every NH₂ on the same side of the row: SiH₂L₂ binds at N–H and loses L as HL", "what_changes": "the ligand L", "here": "NEt₂"}], "method": {"slab": "The slab was cut from the bulk crystal, with 7 atomic layers and an H-capped back. The lowest 2 layers and their H are held. The top's arrangement is the lowest in DFT of several that annealing with the learned potential PET-MAD-S proposed. The cell has r²SCAN+rVV10's own lattice constants. For this record DFT relaxed all but the 32 held atoms of the slab's 88 (Si₅₆N₄H₂₈), in a periodic cell of 10.87 by 10.87 Å at 90° (1.18 nm²) that is 30 Å high. Any DFT that went into making the slab beforehand, as for its lattice constants, was done in our DFT code, another plane-wave PAW code.", "dft": "Plane-wave PAW DFT in VASP 6.6.1, with a cutoff of 500 eV, a 2×2 mesh of k-points shifted from Γ by 0.5 and 0.5 of a step, Gaussian smearing of 0.01 eV and a dipole correction. Each gas is one molecule in a box, at the same cutoff. The PAW datasets are VASP's C_GW_new, H_GW, N_GW_new and Si, whose projectors are applied in real space on slabs. Structures were converged on r²SCAN+rVV10's own forces, to 0.03 eV/Å unless a doubt says otherwise, by our optimiser, in which a learned potential only chooses the next point. Each energy is then a single point from a fresh start, with its total moment held at a whole number. Where a closed shell on a slab had orbitals that polarise easily, or a narrow gap, a start with opposed moments was tried too, and a triplet if that won, if the gap was narrow or, in r²SCAN+rVV10, if one atom had filled and empty levels close together. A molecule with a small gap was tried at other total moments. Other methods began from r²SCAN+rVV10's moments, and on a slab kept an open shell's total. The lowest state is given, and that search can miss a lower one. The values in HSE06-D3(BJ), rev-vdW-DF2 and RPBE are such single points on r²SCAN+rVV10's structures, and not those methods' own minima or saddles. RPBE has no dispersion term, so can put a state that dispersion binds, as it does a large adsorbed molecule, far too high. Short launches in RPBE start each run, seed its spins, and print the charges of r²SCAN+rVV10's orbitals, which they then hold still. Their energies and forces, of which VASP can warn, aren't used.", "search": "Paths were searched with the potential PET-MAD (PET-MAD-S 1.6, learned from r²SCAN without spin), with D3(BJ) added. From 2 choices of reacting atoms it relaxed 275 poses with the bonds half made, tried to climb from 33 of them to saddles, and drove the bonds from 20 other starts, and found 53 paths, repeats included. A second learned potential made 169 further searches for saddles and relaxed 200 poses of the adsorbed gas. 8 of the lowest paths were then tried in DFT. The record gives one that runs downhill from the gas if there is one, and otherwise the lowest, preferring those without side reactions. Each saddle has a negative curvature in DFT, and was followed down on both sides. A lower path, or another reaction altogether, may exist. Any barrier between the gas and the path's start wasn't searched for in DFT.", "clusters": "A value “on a cluster” is the slab's in HSE06-D3(BJ), plus the named method's less HSE06-D3(BJ)'s on C8H32N4Si4, which is cut from each structure around the reacting atoms, with H on its 6 cut bonds. A gas is its own cluster. Those runs are PySCF's, all-electron and scalar-relativistic (X2C), with density fitting and no counterpoise correction. The functionals are in x2c-TZVPPall with added diffuse functions, and the VV10 and rVV10 terms are evaluated on densities that were converged without them. Whatever the cluster leaves out, such as most of a molecule's binding by dispersion, stays the hybrid's. As a test of the cut, the change from r²SCAN+rVV10 to HSE06-D3(BJ) in the barrier differs by 0.02 eV between cluster and slab, or 2% of that value. In six other cases, ωB97M-V's values on a cluster lay a mean 0.07 eV (6%) from its values on the whole slab in our DFT code, mostly binding more, and 0.19 eV (25%) for one adsorption.", "zero_point_terms": "They are harmonic, from the vibrations of 15 atoms at and around the reacting bonds, with all the others held. Each is for r²SCAN+rVV10's own states, and needn't suit a method whose value is between others. None is given for a value whose free molecule isn't wholly among those atoms. DFT's are from central differences of 0.03 Å, which soften the turning of an X–H, so that a free H₂'s or HF's reads up to about 200i cm⁻¹. "}, "known_errors": ["This sort of step missed our check against measurements. Against 4 measured apparent activation energies, of silanes with silica's OH and of water with Al–CH₃, with zero-point terms added, r²SCAN+rVV10 was off by 0.27 eV on average (31% of their mean size), and too low in 2. On the same structures the error was 0.26 eV (30%) in HSE06-D3(BJ), 0.28 eV (33%) in rev-vdW-DF2, 0.48 eV (56%) in RPBE. Of 5 differences over 0.3 eV between those cases, r²SCAN+rVV10 had the right sign in 3, and was off by 0.45 eV (55%) on average. One reference was measured in supercritical CO₂, and one is our slope through two measured rates. No barrier of a metal precursor, or on a nitride, was checked. As a rough test of energies, one molecule's ligand exchanges in r²SCAN+rVV10 released this share of a whole cycle's measured heat, which includes the film's condensation: 72% for Al₂O₃. These checks, and any counts of repeated searches, are from calculations in our DFT code, another code. On our DFT code's structures for 81 cases, VASP's barriers and energies differed from that code's by a mean 0.016 eV in r²SCAN+rVV10 (1.4% of their mean size), by 0.009 eV or less in HSE06-D3(BJ) and RPBE (under 1%), and by 0.031 eV in rev-vdW-DF2 (3%). In the 38 quickest of 64 cases that were repeated whole, r²SCAN+rVV10's values differed by a median 0.013 eV (1%). But three of those searches ended with another path or site, and had values up to fourfold, or 1.5 eV, apart.", "In 97 random steps of this kind, searched with one potential, a second search with twice the tries found a path more than 0.1 eV lower, or one with no barrier, in 16, where barriers averaged 0.9 eV. Three slower ones hadn't ended, and neither search can find a mechanism that wasn't among its routes.", "In our DFT code, a finer k-mesh moved barriers and reaction energies by under 0.01 eV on average (under 1%), and by 0.17 eV at most.", "Energies are electronic ones, extrapolated to no smearing, with no zero-point, thermal or entropy terms and no spin–orbit coupling. They hold for this slab and coverage, and the slab's size wasn't varied for this case."], "doubts": ["Some of these results are doubtful; see the notes after them."], "reacting_bonds": {"site_and_mechanism": "at an NH₂ bonded to one Si, with that group's own hydrogen", "bonds_to_form": ["H87–N109", "Si89–N86"], "bonds_to_break": ["N86–H87"], "bonds_free_to_break_or_stay": ["Si89–N109"]}, "outcome": "One saddle was found on the path.", "values": [{"quantity": "barrier", "definition": "The energy of the saddle less that of the adsorbed complex. The path itself starts 0.16 eV above the latter, and no barrier between those two was calculated.", "eV": {"r²SCAN+rVV10": 1.01, "HSE06-D3(BJ)": 1.05, "rev-vdW-DF2": 0.94, "RPBE": 1.36, "ωB97M-V on a cluster": 1.11}, "agreement": "The slab's 3 methods with dispersion span 0.11 eV, or 11% of r²SCAN+rVV10's value.", "zero_point_term_to_add_eV": {"r²SCAN+rVV10": 0.0}}, {"quantity": "saddle's energy from the gas", "definition": "The energy of the saddle less that of the reactants apart. It's negative where the saddle lies below the gas's level.", "eV": {"r²SCAN+rVV10": 0.33, "HSE06-D3(BJ)": 0.29, "rev-vdW-DF2": 0.27, "RPBE": 1.73, "ωB97M-V on a cluster": 0.36}, "agreement": "The slab's 3 methods with dispersion agree on the sign, and span 0.06 eV, or 18% of r²SCAN+rVV10's value. RPBE, without dispersion, has the same sign as r²SCAN+rVV10."}, {"quantity": "reverse barrier", "definition": "The energy of the saddle less that of the path's end.", "eV": {"r²SCAN+rVV10": 0.44, "HSE06-D3(BJ)": 0.44, "rev-vdW-DF2": 0.4, "RPBE": 0.32, "ωB97M-V on a cluster": 0.52}, "agreement": "The slab's 3 methods with dispersion span 0.04 eV, or 9% of r²SCAN+rVV10's value.", "zero_point_term_to_add_eV": {"r²SCAN+rVV10": -0.09}}, {"quantity": "largest rise", "definition": "Each method's own largest rise from one state to a later one, between the reactants and the products, among the states that it calculated. In r²SCAN+rVV10 it's from the adsorbed complex to the saddle.", "eV": {"r²SCAN+rVV10": 1.01, "HSE06-D3(BJ)": 1.05, "rev-vdW-DF2": 0.94, "RPBE": 1.73, "ωB97M-V on a cluster": 1.11}, "agreement": "The slab's 3 methods with dispersion span 0.11 eV, or 11% of r²SCAN+rVV10's value.", "zero_point_term_to_add_eV": {"r²SCAN+rVV10": 0.0}}, {"quantity": "adsorption energy", "definition": "The energy of the adsorbed complex less that of the reactants apart. It's negative where the gas binds, before it reacts. Only places near the reacting sites were searched.", "eV": {"r²SCAN+rVV10": -0.68, "HSE06-D3(BJ)": -0.77, "rev-vdW-DF2": -0.67, "RPBE": 0.37, "ωB97M-V on a cluster": -0.75}, "agreement": "The slab's 3 methods with dispersion agree on the sign, and span 0.10 eV, or 15% of r²SCAN+rVV10's value. RPBE, without dispersion, has the opposite sign to r²SCAN+rVV10."}, {"quantity": "reaction energy", "definition": "The energy of the products apart less that of the reactants apart. It's negative where the step releases energy. The surface after was relaxed from this path's end, and may not be in its lowest form.", "eV": {"r²SCAN+rVV10": 0.22, "HSE06-D3(BJ)": 0.09, "rev-vdW-DF2": 0.19, "RPBE": 0.64, "ωB97M-V on a cluster": 0.16}, "agreement": "The slab's 3 methods with dispersion agree on the sign, and span 0.13 eV, or 59% of r²SCAN+rVV10's value. RPBE, without dispersion, has the same sign as r²SCAN+rVV10."}, {"quantity": "reaction energy to the lowest product found", "definition": "The same equation's energy, to the lowest product of a separate search over sites and conformers, which a learned potential proposed and DFT relaxed. No path to that product was calculated. This case's series take this value. Its route or site, before it relaxed: at an NH₂ bonded to one Si, with that group's own hydrogen. In it N86 is bonded to H88, Si89 and Si56; Si89 is bonded to H91, H90, N109 and N86.", "eV": {"r²SCAN+rVV10": -0.52, "HSE06-D3(BJ)": -0.61, "rev-vdW-DF2": -0.48, "RPBE": 0.13}, "agreement": "The slab's 3 methods with dispersion agree on the sign, and span 0.13 eV, or 25% of r²SCAN+rVV10's value. RPBE, without dispersion, has the opposite sign to r²SCAN+rVV10."}, {"quantity": "reaction energy before anything leaves", "definition": "The energy of the path's end less that of the reactants apart.", "eV": {"r²SCAN+rVV10": -0.11, "HSE06-D3(BJ)": -0.15, "rev-vdW-DF2": -0.13, "RPBE": 1.41, "ωB97M-V on a cluster": -0.16}, "agreement": "The slab's 3 methods with dispersion agree on the sign, and span 0.04 eV, or 36% of r²SCAN+rVV10's value. RPBE, without dispersion, has the opposite sign to r²SCAN+rVV10."}, {"quantity": "desorption energy of what leaves", "definition": "The energy of the products apart less that of the path's end. It includes the surface's relaxation afterwards, and no barrier to it was searched for.", "eV": {"r²SCAN+rVV10": 0.33, "HSE06-D3(BJ)": 0.25, "rev-vdW-DF2": 0.33, "RPBE": -0.77, "ωB97M-V on a cluster": 0.31}, "agreement": "The slab's 3 methods with dispersion agree on the sign, and span 0.08 eV, or 24% of r²SCAN+rVV10's value. RPBE, without dispersion, has the opposite sign to r²SCAN+rVV10."}], "notes": ["No rate is given, since the barrier or the vibrations that were calculated don't support one.", "HSE06-D3(BJ)'s exact exchange is on VASP's coarser grid (PRECFOCK = Fast). "], "states": {"about": "All of these are r²SCAN+rVV10's, unless a key names another method. An atom's number is its place in the cell, and a bonded neighbour is any atom within about 1.3 times the sum of the covalent radii, which at a saddle can be a mere contact. Energies count from the surface before the step, with any arriving gas far away. An imaginary wavenumber is from DFT's curvature along a direction that the optimiser's model gave, so its size is roughly a lower limit. Stiff vibrations are the harmonic ones above 1300 cm⁻¹, of the atoms around the reacting bonds alone. A slab's gap and edges are those of the whole thin slab at its k-points, surface states and underside included, so they aren't the material's own. Those points omit Γ, so they can overstate even the slab's gap, and serve only to compare states. Where a molecule has no bound empty level, its LUMO is a state of its box. The dipole is the whole cell's, and is positive where its positive end is on top. Bader's charges are left out where their basins were doubtful, and on a slab with covalent bonds between like atoms, where their signs can mislead. Hirshfeld's are on another scale, and are usually several times smaller. ", "in_order": [{"state": "the surface before the step", "is": "a minimum", "lengths_Å": {"N86–H87": 1.01}, "stiff_vibrations_per_cm": [1567, 3480, 3567], "bonded_neighbours_Å": {"N86": "H88 1.01, H87 1.01, Si56 1.74", "H87": "N86 1.01"}, "hirshfeld_charges_e": {"N86": -0.3, "H87": 0.11}, "gap_eV": {"r²SCAN+rVV10": 1.52, "HSE06-D3(BJ)": 1.96}, "band_edges_from_the_vacuum_eV": {"r²SCAN+rVV10": {"highest_filled": -4.53, "lowest_empty": -3.01}, "HSE06-D3(BJ)": {"highest_filled": -4.82, "lowest_empty": -2.85}}, "dipole_e_Å": 0.43}, {"state": "the arriving gas", "is": "a molecule of SiC₈H₂₂N₂", "lengths_Å": {"Si89–N109": 1.71}, "bonded_neighbours_Å": {"Si89": "H90 1.49, H91 1.49, N94 1.71, N109 1.71", "N109": "C108 1.46, C110 1.46, Si89 1.71"}, "hirshfeld_charges_e": {"Si89": 0.37, "N109": -0.18}, "homo_lumo_gap_eV": {"r²SCAN+rVV10": 4.8, "HSE06-D3(BJ)": 5.16}}, {"state": "the adsorbed complex", "is": "a minimum off the path, the lowest that was found with the gas whole, which may lie at another site", "energy_eV": -0.68, "lengths_Å": {"Si89–N109": 1.71, "H90–H74": 2.13, "H101–H77": 2.19}, "bonded_neighbours_Å": {"H74": "N73 1.01", "H77": "N76 1.01", "Si89": "H90 1.49, H91 1.49, N94 1.71, N109 1.71", "H90": "Si89 1.49", "H101": "C93 1.10", "N109": "C108 1.46, C110 1.46, Si89 1.71"}, "hirshfeld_charges_e": {"H74": 0.09, "H77": 0.1, "Si89": 0.36, "H90": -0.08, "H101": 0.03, "N109": -0.18}, "gap_eV": {"r²SCAN+rVV10": 1.54, "HSE06-D3(BJ)": 1.99}, "dipole_e_Å": 0.64}, {"state": "the path's start", "is": "a minimum", "energy_eV": -0.52, "lengths_Å": {"H87–N109": 2.31, "Si89–N86": 3.53, "N86–H87": 1.02, "Si89–N109": 1.74}}, {"state": "the saddle", "is": "a saddle", "energy_eV": 0.33, "lengths_Å": {"H87–N109": 1.1, "Si89–N86": 2.72, "N86–H87": 1.59, "Si89–N109": 1.96}, "angles_deg": {"N86–H87–N109": 149, "Si89–N109–H87": 90, "H87–N86–Si89": 55, "N109–Si89–N86": 65}, "bonded_neighbours_Å": {"N86": "H88 1.02, Si56 1.69", "H87": "N109 1.10", "Si89": "H91 1.48, H90 1.48, N94 1.74, N109 1.96, N83 2.20", "N109": "H87 1.10, C108 1.47, C110 1.48, Si89 1.96"}, "hirshfeld_charges_e": {"N86": -0.38, "H87": 0.07, "Si89": 0.35, "N109": -0.08}, "gap_eV": {"r²SCAN+rVV10": 1.36, "HSE06-D3(BJ)": 1.83}, "dipole_e_Å": 0.84, "other_bonds_since_the_reactants": "N83–Si89 formed"}, {"state": "the path's end", "is": "a minimum", "energy_eV": -0.11, "lengths_Å": {"H87–N109": 1.02, "Si89–N86": 1.88, "N86–H87": 2.3, "Si89–N109": 2.08}, "bonded_neighbours_Å": {"N86": "H88 1.02, Si56 1.72, Si89 1.88", "H87": "N109 1.02", "Si89": "H91 1.51, H90 1.52, N94 1.82, N86 1.88, N109 2.08, N83 2.25", "N109": "H87 1.02, C110 1.48, C108 1.48, Si89 2.08"}, "hirshfeld_charges_e": {"N86": -0.34, "H87": 0.11, "Si89": 0.3, "N109": -0.06}, "gap_eV": {"r²SCAN+rVV10": 1.37, "HSE06-D3(BJ)": 1.9}, "dipole_e_Å": 0.67, "other_bonds_since_the_reactants": "N83–Si89 formed"}, {"state": "the surface after the step", "is": "a minimum", "lengths_Å": {"Si89–N86": 1.77}, "stiff_vibrations_per_cm": [1870, 2001, 3515], "bonded_neighbours_Å": {"N86": "H88 1.01, Si56 1.73, Si89 1.77", "Si89": "H91 1.52, H90 1.54, N94 1.73, N86 1.77, N83 2.10"}, "hirshfeld_charges_e": {"N86": -0.33, "Si89": 0.32}, "gap_eV": {"r²SCAN+rVV10": 1.55, "HSE06-D3(BJ)": 1.99}, "band_edges_from_the_vacuum_eV": {"r²SCAN+rVV10": {"highest_filled": -4.7, "lowest_empty": -3.15}, "HSE06-D3(BJ)": {"highest_filled": -4.98, "lowest_empty": -2.99}}, "dipole_e_Å": 0.34, "other_bonds_since_the_reactants": "N83–Si89 formed"}, {"state": "the leaving gas", "is": "a molecule of C₄H₁₁N", "lengths_Å": {"H87–N109": 1.02}, "bonded_neighbours_Å": {"H87": "N109 1.02", "N109": "H87 1.02, C110 1.46, C108 1.46"}, "hirshfeld_charges_e": {"H87": 0.1, "N109": -0.17}, "homo_lumo_gap_eV": {"r²SCAN+rVV10": 5.11, "HSE06-D3(BJ)": 5.56}}]}, "structures": {"about": "Positions in Å of the reacting groups and the atoms that hold them, with the vacuum along +z. The slab is periodic in its plane, so two bonded atoms may be printed a cell apart. The minima and saddles are r²SCAN+rVV10's.", "the path's start": "Si56 0.57 2.25 14.99; N83 -2.76 -0.10 16.58; N86 0.41 2.85 16.62; H87 0.52 2.24 17.42; H88 -0.28 3.56 16.80; Si89 -0.47 0.24 18.81; H90 0.00 -0.19 17.47; H91 -1.57 1.23 18.89; C92 -3.49 -1.09 20.12; C93 -2.06 -1.09 20.66; N94 -1.03 -1.16 19.62; C95 -0.44 -2.47 19.38; C96 -1.42 -3.53 18.87; H97 -3.65 -0.20 19.50; H98 -3.68 -1.96 19.49; H99 -4.21 -1.07 20.93; H100 -1.91 -0.19 21.26; H101 -1.92 -1.94 21.34; H102 0.36 -2.35 18.64; H103 0.04 -2.85 20.30; H104 -1.93 -3.18 17.96; H105 -2.18 -3.77 19.61; H106 -0.89 -4.45 18.63; C107 3.29 1.62 18.87; C108 2.24 0.59 19.26; N109 0.89 1.13 19.41; C110 0.73 2.08 20.52; C111 0.65 3.54 20.07; H112 3.42 2.37 19.65; H113 3.00 2.13 17.94; H114 4.26 1.13 18.71; H115 2.20 -0.19 18.49; H116 2.55 0.08 20.19; H117 -0.19 1.85 21.08; H118 1.56 1.95 21.23; H119 1.54 3.83 19.51; H120 -0.22 3.70 19.43; H121 0.56 4.21 20.94", "the saddle": "Si56 0.48 2.26 15.06; N83 -2.63 0.07 16.55; N86 0.03 2.63 16.65; H87 0.54 2.11 18.06; H88 -0.54 3.47 16.72; Si89 -1.10 0.59 18.05; H90 -0.16 -0.06 17.11; H91 -2.02 1.71 18.35; C92 -4.07 -0.56 19.55; C93 -2.66 -0.45 20.13; N94 -1.58 -0.65 19.18; C95 -0.95 -1.96 19.20; C96 -1.87 -3.12 18.80; H97 -4.27 0.26 18.86; H98 -4.21 -1.50 19.01; H99 -4.82 -0.51 20.35; H100 -2.57 0.53 20.61; H101 -2.54 -1.19 20.94; H102 -0.10 -1.94 18.52; H103 -0.54 -2.17 20.20; H104 -2.30 -2.96 17.81; H105 -2.70 -3.23 19.51; H106 -1.32 -4.06 18.78; C107 2.87 1.39 19.18; C108 1.57 0.62 19.18; N109 0.39 1.48 18.94; C110 0.03 2.30 20.12; C111 -0.38 3.72 19.74; H112 2.90 2.16 19.96; H113 3.02 1.88 18.21; H114 3.72 0.72 19.35; H115 1.59 -0.14 18.39; H116 1.41 0.08 20.13; H117 -0.78 1.80 20.66; H118 0.88 2.34 20.80; H119 0.43 4.23 19.23; H120 -1.25 3.72 19.08; H121 -0.64 4.28 20.64", "the path's end": "Si56 0.42 2.16 15.01; N83 -2.46 0.34 16.49; N86 -0.22 2.37 16.59; H87 1.41 2.13 18.18; H88 -0.72 3.25 16.72; Si89 -0.74 1.02 17.79; H90 0.11 0.03 17.02; H91 -1.68 2.01 18.45; C92 -3.71 0.00 19.64; C93 -2.23 0.06 20.04; N94 -1.28 -0.24 18.98; C95 -0.80 -1.61 18.99; C96 -1.85 -2.70 18.73; H97 -3.95 0.79 18.93; H98 -3.98 -0.97 19.19; H99 -4.35 0.15 20.52; H100 -2.05 1.07 20.43; H101 -2.06 -0.63 20.88; H102 -0.03 -1.70 18.22; H103 -0.31 -1.85 19.95; H104 -2.38 -2.53 17.78; H105 -2.60 -2.73 19.52; H106 -1.37 -3.68 18.68; C107 3.25 0.80 19.45; C108 1.79 0.43 19.28; N109 0.93 1.58 18.90; C110 0.65 2.46 20.06; C111 0.28 3.87 19.65; H112 3.41 1.55 20.23; H113 3.66 1.20 18.51; H114 3.84 -0.08 19.71; H115 1.68 -0.32 18.49; H116 1.36 0.00 20.19; H117 -0.17 1.99 20.62; H118 1.52 2.48 20.72; H119 1.10 4.35 19.09; H120 -0.62 3.90 19.04; H121 0.11 4.48 20.55"}, "notes_on_the_results": {"doubts": ["In the saddle the molecule comes within 2.8 Å of its periodic image, so the values are those of a crowded layer.", "At the path's end what is to leave is still bonded to an overfull atom (Si89–N109). No sound way on from there was found, so a higher saddle may follow."]}, "run_times": ["search for the step's paths with the learned potential PET-MAD and D3(BJ) (121 atoms): 3,945 s on 16 vCPUs (AMD EPYC).", "first guesses at the step's saddles with the learned potential PET-MAD and D3(BJ) (121 atoms): 486 s on 16 vCPUs (AMD EPYC).", "searches for saddles and their ends with a learned potential, and not DFT, 3 runs (121 atoms): 43 to 112 s each on one shared H100.", "relaxations with a learned potential, and not DFT, 2 runs (105 to 121 atoms): 24 to 43 s each on one shared H100.", "checks of the proposed structures with the learned potential PET-MAD and D3(BJ), 2 runs (121 atoms): 84 to 287 s each on 8 vCPUs (Intel Xeon).", "search for the lowest product with the learned potential PET-MAD and D3(BJ) (121 atoms): 672 s on 16 vCPUs (AMD EPYC).", "single points of a molecule or a capped cluster in HSE06-D3(BJ), ωB97M-V, r²SCAN+rVV10, in a triple-zeta basis, in PySCF, 2 runs (15 to 16 atoms): 62 to 64 s each on 8 vCPUs (AMD EPYC).", "single points of a molecule or a capped cluster in HSE06-D3(BJ), ωB97M-V, r²SCAN+rVV10, in a triple-zeta basis, in PySCF, 5 runs (32 to 48 atoms): 232 to 704 s each on 16 vCPUs (AMD EPYC)."]}